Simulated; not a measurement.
{"formula": "Ba8In", "space_group": "I4/mmm", "property": "electric field gradients and quadrupole couplings", "method": {"name": "r²SCAN", "program": "dft", "known_error": "These runs use the DFT code's usual PAW data, as the ground state did."}, "notes": ["The gradients are for atoms at rest. Vzz is the tensor's principal value of largest size. A coupling is the size of eQVzz/h, for the isotope's tabulated quadrupole moment Q (Stone, IAEA, INDC(NDS)-0833, 2021). A site's number counts its element's sites in the structure's order.", "Spin–orbit coupling is left out, which can move the gradients at and beside In. In our tests it moved some heavy elements' by next to nothing, and Bi's in Bi₂Se₃ by over half.", "The gradients are those of the magnetic state, whose order, uneven filling of the orbitals or slight distortion can give a site a gradient or an asymmetry that the structure's symmetry forbids. Where it makes a site's atoms differ, the largest is given. An NQR line leaves out the hyperfine field of that order, which would split it."], "caution": "Some of these results are doubtful; see the notes after them.", "structure": {"cell": {"a": 14.93, "c": 4.768}, "sites": [["Ba", "8h", 0.3604, 0.3604, 0], ["Ba", "8i", 0.3351, 0, 0], ["In", "2a", 0, 0, 0]], "relaxed_in": "r²SCAN", "starting_structure": "a calculated one from the Alexandria database"}, "values": {"sites": {"Ba1": {"Vzz_1e21_V_per_m2": -7.41, "asymmetry": 0.93, "isotope": "137Ba", "quadrupole_coupling_size_MHz": 42.3, "highest_NQR_line_MHz": 24.0}, "Ba2": {"Vzz_1e21_V_per_m2": -3.1, "asymmetry": 0.55, "isotope": "137Ba", "quadrupole_coupling_size_MHz": 17.7, "highest_NQR_line_MHz": 9.28}, "In": {"Vzz_1e21_V_per_m2": 4.42, "asymmetry": 0.0, "Vzz_axis": "along c", "isotope": "115In", "quadrupole_coupling_size_MHz": 82.5, "highest_NQR_line_MHz": 13.8}}}, "ground_state": {"method": "r²SCAN", "program": "dft", "energy_above_hull_meV_per_atom": null, "magnetic_order": "antiferromagnetic"}, "notes_on_the_results": {"notes": ["At Ba1 and Ba2, a coarser mesh of k-points may change the gradient by up to a quarter, or by 0.04 × 10²¹ V/m² where it is small.", "Where the asymmetry is near 1, Vzz's sign and axis say little.", "The remaining notes are on the crystal's structure and ground state.", "Only some starts reach its moments, and DFT often gives such a metal moments that the real one lacks, so this one's may not be real.", "We don't give the energy above the hull, which is in doubt."]}, "run_times": {"this_property": ["r²SCAN single point with electric field gradients (9 atoms, 768 k-points, spin-polarised): 3.9 min on 16 vCPUs (Intel Xeon).", "r²SCAN single point with electric field gradients on a coarser k-mesh as a check (9 atoms, 375 k-points, spin-polarised): 3.0 min on 4 vCPUs (Intel Xeon).", "Together these used 75 vCPU-minutes."]}}